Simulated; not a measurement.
{"formula": "Ti2FeRhSb2", "space_group": "R3m", "property": "plasma frequency and Fermi velocity", "method": {"name": "r²SCAN", "program": "The DFT code and BoltzTraP2 26.3.1", "known_error": "In our tests on 28 metals, its plasma frequencies missed the measured ones by 13% in the median and were mostly too high, most of all in the magnets Fe and FeSn, at 1.7 and 2.6 times the measured."}, "notes": ["BoltzTraP2 interpolated the bands from 299 irreducible k-points. The sums over the Fermi surface are at 300 K, without spin–orbit coupling. The plasma frequency is Drude's, unscreened. All electrons are taken to have one mean free path λ, which isn't calculated. Correlations that make electrons heavier are left out.", "These are the figures of the magnetic order that is given, and can change much with that order.", "The remaining notes are on the crystal's structure and ground state.", "r²SCAN puts the magnetic metals Cr, Fe and Co too low in energy beside many of their compounds, so one that has been made can seem unstable, most of all where that element is among its competing phases.", "r²SCAN can give a metal moments that are too large, or that the real one lacks, and can choose the wrong order."], "values": {"plasma_frequency_eV": 1.21, "rms_fermi_velocity_1e5_m_per_s": 1.77, "resistivity_times_mean_free_path_1e-16_ohm_m2": 63.6, "lowest_plasma_frequency_eV": 0.29, "highest_plasma_frequency_eV": 1.47, "resistivity_times_mean_free_path_along_best_axis_1e-16_ohm_m2": 43.6, "resistivity_times_mean_free_path_along_worst_axis_1e-16_ohm_m2": 777}, "structure": {"cell": {"a": 4.254, "c": 21.157}, "sites": [["Ti", "3a", 0, 0, 0], ["Ti", "3a", 0, 0, 0.4957], ["Fe", "3a", 0, 0, 0.1232], ["Rh", "3a", 0, 0, 0.6246], ["Sb", "3a", 0, 0, 0.2437], ["Sb", "3a", 0, 0, 0.7498]], "relaxed_in": "r²SCAN", "starting_structure": "a calculated one, made by putting other elements into a structure from the Materials Project or the Crystallography Open Database and relaxing it with the learned potential PET-OMat"}, "ground_state": {"method": "r²SCAN", "program": "dft", "energy_above_hull_meV_per_atom": 21, "magnetic_order": "antiferromagnetic"}, "notes_on_the_results": {"notes": ["The plasma frequency is 1.47 eV in the ab plane and 0.29 along c, with a root mean square of 1.21. On their own k-mesh, these sums have 0.33 states per eV and atom at the Fermi level.", "The resistivity times λ is 43.6 × 10⁻¹⁶ Ω m² in the ab plane and 777 along c, with a harmonic mean of 63.6."]}, "run_times": {"this_property": ["r²SCAN single point with band energies, 5 runs (12 atoms, 432 k-points, spin-polarised): from 27 s (bands at 49 k-points) to 83 s (bands at 320 k-points) on 16 vCPUs (AMD EPYC), summing to 4.6 min.", "BoltzTraP2, band interpolation and Boltzmann transport, 3 runs (12 atoms, 14 bands): from 3 s (49 irreducible k-points) to 4 s (299 irreducible k-points) on 4 vCPUs (AMD EPYC), summing to 10 s.", "Together these used 75 vCPU-minutes."]}}